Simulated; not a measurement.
{"formula": "Rh2Cu3Zn3", "space_group": "Pmmm", "property": "relaxed structure and formation energy", "method": {"name": "r²SCAN", "program": "dft", "known_error": "On alloys and other crystals with few anions or none in our tests, it missed measured formation enthalpies by 0.05 eV per atom and volumes by 1.5% on average. Its competing phases and elements may have used any of our builds. Put on one zero, their energies agreed within 0.13 meV per atom in nine of ten, but about one magnetic run in fifty ended in another state."}, "notes": ["A learned potential took the relaxation's first steps, and DFT finished it. No distortion of lower symmetry was looked for, except any that an order of spins or orbitals brings, so the crystal may be unstable against one.", "The hull is built from a list of measured and predicted phases of these elements, in the same method. Most of those were relaxed by a learned potential and then loosely by DFT, which in a few left the potential's cell as it was.", "In our tests the cohesive energies of 22 transition metals missed by 0.4 eV per atom on average, and a compound carries its elements' errors in proportion.", "The states at the Fermi level are averaged over about 0.1 eV.", "A label such as Cu1 counts that element's sites, in the structure's order.", "The formation energy is relative to fcc Rh, fcc Cu and hcp Zn.", "Our list of phases has no other structure of this formula, so none was compared."], "values": {"formation_energy_eV_per_atom": -0.29, "energy_above_hull_meV_per_atom": 9, "cohesive_energy_eV_per_atom": 3.66, "band_gap_eV": 0.0, "states_at_fermi_level_per_eV_per_atom": 0.26, "unenhanced_sommerfeld_coefficient_mJ_per_K2_per_mol_of_atoms": 0.62, "density_g_per_cm3": 9.69, "volume_Å3_per_atom": 12.7, "magnetic_order": "none", "dimensions_of_bonding": 3, "is_polar": false, "nearest_neighbours_Å": {"Cu–Cu": 2.55, "Rh–Zn": 2.56, "Cu–Zn": 2.58}, "neighbours": {"Rh": "6 Zn (2 at 2.56, 2 at 2.58 and 2 at 2.59 Å) and 6 Cu (2 at 2.62 and 4 at 2.69 Å) [cuboctahedron]", "Cu1": "4 Cu at 2.55 Å, 4 Rh at 2.62 Å and 4 Zn at 2.69 Å [cuboctahedron]", "Cu2": "2 Cu at 2.55 Å, 6 Zn (2 at 2.58, 2 at 2.60 and 2 at 2.63 Å) and 4 Rh at 2.69 Å [cuboctahedron]", "Zn1": "8 Cu (4 at 2.58 and 4 at 2.69 Å) and 4 Rh at 2.58 Å [cuboctahedron]", "Zn2": "4 Rh at 2.56 Å, 4 Cu at 2.63 Å and 4 Zn at 2.69 Å [cuboctahedron]", "Zn3": "4 Rh at 2.59 Å, 4 Cu at 2.60 Å and 4 Zn at 2.69 Å [cuboctahedron]"}, "shortest_distances_of_other_pairs_Å": {"Rh–Rh": 3.48}, "lowest_mixture_of_other_formulas": [{"formula": "Rh2CuZn3", "space_group": "Cmmm", "share_of_atoms": 0.75, "formation_energy_eV_per_atom": -0.398, "structure_is_from": "Alexandria"}, {"formula": "Cu", "share_of_atoms": 0.25}], "energy_above_that_mixture_meV_per_atom": 9}, "structure": {"cell": {"a": 3.751, "b": 3.847, "c": 7.038}, "sites": [["Rh", "2q", 0, 0, 0.2527], ["Cu", "1e", 0, 0.5, 0], ["Cu", "2t", 0.5, 0.5, 0.2449], ["Zn", "1b", 0.5, 0, 0], ["Zn", "1d", 0.5, 0, 0.5], ["Zn", "1g", 0, 0.5, 0.5]], "relaxed_in": "r²SCAN", "before_relaxation": {"source": "a calculated one from the Alexandria database", "space_group": "Pmmm", "cell": {"a": 3.804, "b": 3.903, "c": 7.138}, "sites": [["Rh", "2q", 0, 0, 0.2527], ["Cu", "1e", 0, 0.5, 0], ["Cu", "2t", 0.5, 0.5, 0.2448], ["Zn", "1b", 0.5, 0, 0], ["Zn", "1d", 0.5, 0, 0.5], ["Zn", "1g", 0, 0.5, 0.5]]}}, "notes_on_the_results": {"notes": ["The relaxed crystal is itself among the listed phases, one from Alexandria.", "No lower state came from starting with parallel spins."]}, "run_times": {"relaxation_and_ground_state": ["The learned potential PET-MAD, first guess at the structure, which DFT may not use (8 atoms): 19 s on 4 vCPUs (AMD EPYC).", "r²SCAN single point, 5 runs (8 atoms): from 9 s (320 k-points, light settings) to 19 s (810 k-points) on 4 vCPUs (AMD EPYC), summing to 68 s.", "r²SCAN relaxation, 2 runs (8 atoms, 5 steps): 8 s (392 k-points) and 11 s (810 k-points) on 16 vCPUs (AMD EPYC).", "r²SCAN single point with band energies (8 atoms, 450 k-points, bands at 366 k-points): 9 s on 16 vCPUs (AMD EPYC).", "Together these used 13 vCPU-minutes."]}}